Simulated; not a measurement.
{"material": "In₀.₂₅Al₀.₃₁₂₅Ga₀.₄₃₇₅N/Al₀.₅Ga₀.₅N on GaN(0001)", "family": "junctions of wurtzite nitrides and oxides", "design": {"substrate": "GaN", "face": "0001", "first": "In0.25Al0.3125Ga0.4375N", "second": "Al0.5Ga0.5N"}, "junction": "In₀.₂₅Al₀.₃₁₂₅Ga₀.₄₃₇₅N/Al₀.₅Ga₀.₅N on GaN(0001)", "substrate": "GaN", "face": "0001", "method": "VASP. Each layer is strained to the substrate's lattice and relaxed in r²SCAN+rVV10. Its band edges are HSE06's, plus the shift that spin–orbit coupling gives the valence edge in r²SCAN. A superlattice of the two, relaxed in r²SCAN, lines them up. An alloy's conduction edge is the centre of its lowest unfolded valley.", "check_against_measurements": {"summary": "Against ten measured wurtzite junctions, all with GaN or ZnO as one side, changes in the barrier for holes were worse than predicting none. That comes from ScAlN on GaN, which missed a second-hand value (Jin et al., 2020, as quoted by Lonergan et al., 2026) by 0.79 eV. Our DFT code gives the same barrier within 0.01, and the cause is unchecked. Scandium was left out of these rules after that was seen. The other nine missed by 0.07 on average, where their measured barriers average only 0.11 and none is over 0.25, so they miss the bar too. Of four barriers for electrons, two came out at about half the measured value, and one at over twice it. Larger barriers are unchecked, and the gaps weren't scored.", "properties": {"barrier for electrons": {"bar": "missed, with only four measured junctions against the six needed, which were 0.18 eV off on barriers that average 0.33", "least_change_taken_as_resolved": "0.35 eV"}, "barrier for holes": {"bar": "missed, with an error in a change of 0.25 eV, or 0.09 without one junction with scandium, where predicting no change has 0.17 and the bar is half of that", "least_change_taken_as_resolved": "0.35 eV"}}, "failed": {"barrier for holes, counting one junction with scandium, which was then left out of the family": "an error in a change of 0.25 eV, against a bar of 0.09 and 0.17 for predicting no change"}}, "limits": "The atoms are at rest and the interfaces abrupt. Each layer is taken as coherent and uniform, whether or not it could be grown so. This method's gaps are mostly too small, by up to about 0.3 eV in cubic III–V compounds, 0.5 in cubic II–VI ones and 0.9 in ZnO, so it can close a narrow gap that is really open. On this polar face the layers' polarisation gives them fields. The barriers are the steps at the interfaces, without those. An alloy's small cell can split its top valence bands without any strain, which lifts its valence edge. The small cell also mixes the valleys, so the conduction edge can lie 0.3 eV above the cell's lowest level, and is then uncertain by about 0.1. The line-up is the mean over two cuts of the alloy's cell, of which the first is shown.", "definition": "A barrier is the step in energy that a carrier meets in passing from the first layer into the second, as the mean of the superlattice's two interfaces. For electrons it is the second layer's conduction edge less the first's, and for holes the first layer's valence edge less the second's.", "barriers_eV": {"HSE06": {"electrons": 0.899, "holes": 0.319}, "HSE06 with spin–orbit coupling": {"electrons": 0.899, "holes": 0.318}}, "alignment_as_calculated": "of type I, with both carriers in the first layer, though its smaller barrier is near enough to zero for the method's error to change the type", "fields_along_0001_in_the_superlattices_layers_MV_per_cm": [-3.4, 3.6], "first_layer": {"material": "In0.25Al0.3125Ga0.4375N", "cell": "one special quasirandom structure of 32 atoms", "unstrained_a_by_Vegards_law_A": 3.247, "mean_strain_in_plane_percent": -2.0, "strain_along_growth_axis_percent": 1.38, "mean_tensile_stress_in_plane_GPa": -8.1, "mean_bond_lengths_A": {"Al–N": 1.895, "Ga–N": 1.948, "In–N": 2.095}, "band_gap_eV": {"HSE06": 2.902, "HSE06 with spin–orbit coupling": 2.904}, "HSE06_valleys_above_conduction_edge_eV": {"Γ": [0.0], "U": [2.21, 2.15, 2.2], "K": [2.82], "M": [3.2, 3.22, 3.21]}, "r2SCAN_splitting_of_top_two_valence_bands_by_strain_and_the_cells_low_symmetry_eV": 0.125, "structure_before_relaxing": {"cell_A": [[6.364, 0.0, 0.0], [-3.182, 5.511, 0.0], [0.0, 0.0, 10.624]], "symbols": ["Ga", "N", "In", "N", "Al", "N", "Ga", "N", "In", "N", "Ga", "N", "Al", "N", "Al", "N", "Ga", "N", "Al", "N", "In", "N", "Ga", "N", "Al", "N", "Ga", "N", "In", "N", "Ga", "N"], "positions_A": [[0.0, 1.837, 1.328], [0.0, 1.837, 3.32], [1.591, 0.919, 3.984], [1.591, 0.919, 0.664], [0.0, 1.837, 6.64], [0.0, 1.837, 8.632], [1.591, 0.919, 9.296], [1.591, 0.919, 5.976], [-1.591, 4.593, 1.328], [-1.591, 4.593, 3.32], [0.0, 3.674, 3.984], [0.0, 3.674, 0.664], [-1.591, 4.593, 6.64], [-1.591, 4.593, 8.632], [0.0, 3.674, 9.296], [0.0, 3.674, 5.976], [3.182, 1.837, 1.328], [3.182, 1.837, 3.32], [4.773, 0.919, 3.984], [4.773, 0.919, 0.664], [3.182, 1.837, 6.64], [3.182, 1.837, 8.632], [4.773, 0.919, 9.296], [4.773, 0.919, 5.976], [1.591, 4.593, 1.328], [1.591, 4.593, 3.32], [3.182, 3.674, 3.984], [3.182, 3.674, 0.664], [1.591, 4.593, 6.64], [1.591, 4.593, 8.632], [3.182, 3.674, 9.296], [3.182, 3.674, 5.976]]}, "structure_after_relaxing": {"cell_A": [[6.364, 0.0, 0.0], [-3.182, 5.511, 0.0], [0.0, 0.0, 10.641]], "symbols": ["Ga", "N", "In", "N", "Al", "N", "Ga", "N", "In", "N", "Ga", "N", "Al", "N", "Al", "N", "Ga", "N", "Al", "N", "In", "N", "Ga", "N", "Al", "N", "Ga", "N", "In", "N", "Ga", "N"], "positions_A": [[-0.004, 1.862, 1.295], [-0.11, 1.886, 3.23], [1.567, 0.948, 4.073], [1.574, 1.028, 0.592], [-0.024, 1.837, 6.669], [-0.04, 1.872, 8.603], [1.557, 0.919, 9.286], [1.478, 0.848, 6.196], [-1.57, 4.586, 1.318], [-1.576, 4.504, 3.398], [-0.006, 3.651, 4.014], [0.127, 3.638, 0.545], [-1.589, 4.564, 6.685], [-1.568, 4.548, 8.636], [-0.003, 3.653, 9.304], [-0.11, 3.596, 5.994], [3.174, 1.844, 1.304], [3.284, 1.864, 3.266], [4.788, 0.933, 3.888], [4.775, 0.869, 0.716], [3.25, 1.841, 6.706], [3.197, 1.832, 8.815], [4.788, 0.914, 9.408], [4.934, 1.0, 5.77], [1.571, 4.571, 1.318], [1.572, 4.619, 3.27], [3.18, 3.673, 3.953], [3.052, 3.652, 0.662], [1.603, 4.619, 6.663], [1.554, 4.585, 8.783], [3.169, 3.678, 9.375], [3.318, 3.749, 5.886]]}}, "second_layer": {"material": "Al0.5Ga0.5N", "cell": "one special quasirandom structure of 32 atoms", "unstrained_a_by_Vegards_law_A": 3.142, "mean_strain_in_plane_percent": 1.27, "strain_along_growth_axis_percent": -0.5, "mean_tensile_stress_in_plane_GPa": 6.0, "mean_bond_lengths_A": {"Al–N": 1.906, "Ga–N": 1.957}, "band_gap_eV": {"HSE06": 4.12, "HSE06 with spin–orbit coupling": 4.121}, "HSE06_valleys_above_conduction_edge_eV": {"Γ": [0.0], "U": [1.61, 1.62, 1.62], "K": [2.23], "M": [2.25, 2.27, 2.3]}, "r2SCAN_splitting_of_top_two_valence_bands_by_strain_and_the_cells_low_symmetry_eV": 0.084, "structure_before_relaxing": {"cell_A": [[6.364, 0.0, 0.0], [-3.182, 5.511, 0.0], [0.0, 0.0, 10.075]], "symbols": ["Al", "N", "Al", "N", "Ga", "N", "Ga", "N", "Al", "N", "Al", "N", "Ga", "N", "Ga", "N", "Al", "N", "Ga", "N", "Al", "N", "Ga", "N", "Ga", "N", "Al", "N", "Ga", "N", "Al", "N"], "positions_A": [[0.0, 1.837, 1.259], [0.0, 1.837, 3.149], [1.591, 0.919, 3.778], [1.591, 0.919, 0.63], [0.0, 1.837, 6.297], [0.0, 1.837, 8.186], [1.591, 0.919, 8.816], [1.591, 0.919, 5.667], [-1.591, 4.593, 1.259], [-1.591, 4.593, 3.149], [0.0, 3.674, 3.778], [0.0, 3.674, 0.63], [-1.591, 4.593, 6.297], [-1.591, 4.593, 8.186], [0.0, 3.674, 8.816], [0.0, 3.674, 5.667], [3.182, 1.837, 1.259], [3.182, 1.837, 3.149], [4.773, 0.919, 3.778], [4.773, 0.919, 0.63], [3.182, 1.837, 6.297], [3.182, 1.837, 8.186], [4.773, 0.919, 8.816], [4.773, 0.919, 5.667], [1.591, 4.593, 1.259], [1.591, 4.593, 3.149], [3.182, 3.674, 3.778], [3.182, 3.674, 0.63], [1.591, 4.593, 6.297], [1.591, 4.593, 8.186], [3.182, 3.674, 8.816], [3.182, 3.674, 5.667]]}, "structure_after_relaxing": {"cell_A": [[6.364, 0.0, 0.0], [-3.182, 5.511, 0.0], [0.0, 0.0, 10.101]], "symbols": ["Al", "N", "Al", "N", "Ga", "N", "Ga", "N", "Al", "N", "Al", "N", "Ga", "N", "Ga", "N", "Al", "N", "Ga", "N", "Al", "N", "Ga", "N", "Ga", "N", "Al", "N", "Ga", "N", "Al", "N"], "positions_A": [[0.003, 1.836, 1.266], [0.034, 1.854, 3.161], [1.595, 0.919, 3.743], [1.593, 0.917, 0.713], [0.009, 1.838, 6.275], [0.005, 1.837, 8.224], [1.597, 0.92, 8.846], [1.63, 0.937, 5.647], [-1.597, 4.591, 1.264], [-1.597, 4.592, 3.171], [-0.006, 3.673, 3.743], [-0.037, 3.654, 0.701], [-1.593, 4.594, 6.276], [-1.627, 4.577, 8.237], [-0.005, 3.676, 8.846], [-0.002, 3.676, 5.636], [3.18, 1.844, 1.257], [3.146, 1.862, 3.148], [4.768, 0.926, 3.761], [4.771, 0.96, 0.695], [3.174, 1.842, 6.285], [3.175, 1.879, 8.19], [4.765, 0.925, 8.831], [4.736, 0.938, 5.715], [1.6, 4.587, 1.256], [1.596, 4.553, 3.208], [3.188, 3.669, 3.759], [3.223, 3.651, 0.635], [1.595, 4.584, 6.285], [1.625, 4.571, 8.251], [3.185, 3.668, 8.833], [3.185, 3.631, 5.653]]}}, "superlattice_before_relaxing": {"cell_A": [[6.364, 0.0, 0.0], [-3.182, 5.511, 0.0], [0.0, 0.0, 31.113]], "symbols": ["Ga", "N", "In", "N", "Al", "N", "Ga", "N", "In", "N", "Ga", "N", "Al", "N", "Al", "N", "Ga", "N", "Al", "N", "In", "N", "Ga", "N", "Al", "N", "Ga", "N", "In", "N", "Ga", "N", "Ga", "N", "In", "N", "In", "N", "Ga", "N", "Ga", "N", "Al", "N", "Al", "N", "Ga", "N", "Al", "N", "Al", "N", "Ga", "N", "Ga", "N", "Al", "N", "Al", "N", "Ga", "N", "Ga", "N", "Al", "N", "Ga", "N", "Al", "N", "Ga", "N", "Ga", "N", "Al", "N", "Ga", "N", "Al", "N", "Al", "N", "Al", "N", "Al", "N", "Al", "N", "Al", "N", "Ga", "N", "Ga", "N", "Al", "N"], "positions_A": [[-0.004, 1.862, 1.295], [-0.11, 1.886, 3.23], [1.567, 0.948, 4.073], [1.574, 1.028, 0.592], [-0.024, 1.837, 6.669], [-0.04, 1.872, 8.603], [1.557, 0.919, 9.286], [1.478, 0.848, 6.196], [-1.57, 4.586, 1.318], [-1.576, 4.504, 3.398], [-0.006, 3.651, 4.014], [0.127, 3.638, 0.545], [-1.589, 4.564, 6.685], [-1.568, 4.548, 8.636], [-0.003, 3.653, 9.304], [-0.11, 3.596, 5.994], [3.174, 1.844, 1.304], [3.284, 1.864, 3.266], [4.788, 0.933, 3.888], [4.775, 0.869, 0.716], [3.25, 1.841, 6.706], [3.197, 1.832, 8.815], [4.788, 0.914, 9.408], [4.934, 1.0, 5.77], [1.571, 4.571, 1.318], [1.572, 4.619, 3.27], [3.18, 3.673, 3.953], [3.052, 3.652, 0.662], [1.603, 4.619, 6.663], [1.554, 4.585, 8.783], [3.169, 3.678, 9.375], [3.318, 3.749, 5.886], [-0.004, 1.862, 11.937], [-0.11, 1.886, 13.871], [1.567, 0.948, 14.714], [1.574, 1.028, 11.233], [-1.57, 4.586, 11.96], [-1.576, 4.504, 14.039], [-0.006, 3.651, 14.655], [0.127, 3.638, 11.186], [3.174, 1.844, 11.946], [3.284, 1.864, 13.907], [4.788, 0.933, 14.529], [4.775, 0.869, 11.357], [1.571, 4.571, 11.959], [1.572, 4.619, 13.911], [3.18, 3.673, 14.594], [3.052, 3.652, 11.304], [0.003, 1.836, 17.228], [0.034, 1.854, 19.123], [1.595, 0.919, 19.705], [1.593, 0.917, 16.675], [0.009, 1.838, 22.237], [0.005, 1.837, 24.186], [1.597, 0.92, 24.808], [1.63, 0.937, 21.609], [-1.597, 4.591, 17.226], [-1.597, 4.592, 19.133], [-0.006, 3.673, 19.705], [-0.037, 3.654, 16.663], [-1.593, 4.594, 22.238], [-1.627, 4.577, 24.199], [-0.005, 3.676, 24.807], [-0.002, 3.676, 21.598], [3.18, 1.844, 17.219], [3.146, 1.862, 19.11], [4.768, 0.926, 19.723], [4.771, 0.96, 16.657], [3.174, 1.842, 22.247], [3.175, 1.879, 24.152], [4.765, 0.925, 24.793], [4.736, 0.938, 21.677], [1.6, 4.587, 17.218], [1.596, 4.553, 19.17], [3.188, 3.669, 19.721], [3.223, 3.651, 16.597], [1.595, 4.584, 22.247], [1.625, 4.571, 24.213], [3.185, 3.668, 24.795], [3.185, 3.631, 21.615], [0.003, 1.836, 27.328], [0.034, 1.854, 29.224], [1.595, 0.919, 29.806], [1.593, 0.917, 26.776], [-1.597, 4.591, 27.327], [-1.597, 4.592, 29.234], [-0.006, 3.673, 29.806], [-0.037, 3.654, 26.764], [3.18, 1.844, 27.32], [3.146, 1.862, 29.211], [4.768, 0.926, 29.824], [4.771, 0.96, 26.758], [1.6, 4.587, 27.319], [1.596, 4.553, 29.271], [3.188, 3.669, 29.822], [3.223, 3.651, 26.697]]}, "superlattice_after_relaxing": {"cell_A": [[6.364, 0.0, 0.0], [-3.182, 5.511, 0.0], [0.0, 0.0, 31.113]], "symbols": ["Ga", "N", "In", "N", "Al", "N", "Ga", "N", "In", "N", "Ga", "N", "Al", "N", "Al", "N", "Ga", "N", "Al", "N", "In", "N", "Ga", "N", "Al", "N", "Ga", "N", "In", "N", "Ga", "N", "Ga", "N", "In", "N", "In", "N", "Ga", "N", "Ga", "N", "Al", "N", "Al", "N", "Ga", "N", "Al", "N", "Al", "N", "Ga", "N", "Ga", "N", "Al", "N", "Al", "N", "Ga", "N", "Ga", "N", "Al", "N", "Ga", "N", "Al", "N", "Ga", "N", "Ga", "N", "Al", "N", "Ga", "N", "Al", "N", "Al", "N", "Al", "N", "Al", "N", "Al", "N", "Al", "N", "Ga", "N", "Ga", "N", "Al", "N"], "positions_A": [[0.012, 1.87, 1.284], [-0.098, 1.891, 3.229], [1.581, 0.957, 4.064], [1.603, 1.048, 0.584], [-0.02, 1.844, 6.665], [-0.04, 1.874, 8.609], [1.555, 0.919, 9.289], [1.481, 0.853, 6.197], [-1.575, 4.599, 1.3], [-1.568, 4.515, 3.39], [0.005, 3.661, 3.994], [0.146, 3.659, 0.589], [-1.582, 4.57, 6.682], [-1.567, 4.55, 8.644], [-0.005, 3.654, 9.308], [-0.107, 3.602, 5.991], [3.188, 1.863, 1.307], [3.3, 1.878, 3.273], [4.801, 0.943, 3.887], [4.78, 0.883, 0.713], [3.251, 1.846, 6.702], [3.194, 1.832, 8.82], [4.787, 0.914, 9.4], [4.938, 1.006, 5.777], [1.596, 4.585, 1.316], [1.592, 4.631, 3.275], [3.195, 3.685, 3.955], [3.059, 3.656, 0.61], [1.604, 4.622, 6.656], [1.55, 4.583, 8.787], [3.167, 3.68, 9.368], [3.324, 3.755, 5.894], [-0.021, 1.853, 11.946], [-0.14, 1.872, 13.9], [1.576, 0.952, 14.661], [1.564, 1.022, 11.252], [-1.586, 4.576, 11.97], [-1.602, 4.485, 14.065], [-0.001, 3.653, 14.641], [0.116, 3.633, 11.203], [3.174, 1.841, 11.931], [3.292, 1.863, 13.893], [4.758, 0.917, 14.566], [4.769, 0.865, 11.354], [1.566, 4.572, 11.954], [1.568, 4.62, 13.913], [3.152, 3.653, 14.617], [3.042, 3.649, 11.303], [-0.027, 1.823, 17.225], [0.011, 1.848, 19.113], [1.589, 0.909, 19.678], [1.58, 0.906, 16.784], [0.012, 1.832, 22.239], [0.007, 1.837, 24.184], [1.598, 0.919, 24.818], [1.628, 0.932, 21.587], [-1.604, 4.562, 17.22], [-1.6, 4.569, 19.12], [-0.012, 3.663, 19.708], [-0.038, 3.632, 16.608], [-1.597, 4.59, 22.235], [-1.628, 4.577, 24.192], [-0.009, 3.676, 24.814], [-0.002, 3.671, 21.593], [3.188, 1.826, 17.216], [3.158, 1.851, 19.099], [4.762, 0.913, 19.741], [4.764, 0.948, 16.512], [3.168, 1.837, 22.245], [3.173, 1.88, 24.147], [4.765, 0.928, 24.797], [4.734, 0.931, 21.683], [1.583, 4.587, 17.19], [1.587, 4.548, 19.145], [3.182, 3.658, 19.713], [3.198, 3.633, 16.592], [1.593, 4.576, 22.26], [1.625, 4.569, 24.219], [3.188, 3.667, 24.804], [3.179, 3.626, 21.603], [0.002, 1.841, 27.34], [0.032, 1.862, 29.226], [1.599, 0.949, 29.819], [1.597, 0.92, 26.786], [-1.593, 4.594, 27.356], [-1.589, 4.599, 29.272], [0.025, 3.675, 29.826], [-0.038, 3.659, 26.767], [3.188, 1.848, 27.335], [3.163, 1.869, 29.223], [4.778, 0.926, 29.863], [4.775, 0.968, 26.753], [1.603, 4.596, 27.322], [1.603, 4.568, 29.258], [3.172, 3.674, 29.843], [3.23, 3.655, 26.703]]}, "run_times": ["r²SCAN+rVV10 relaxation of a strained layer in VASP, 2 runs (32 atoms): 1,066 to 2,069 s each on 16 vCPUs (AMD EPYC, Intel Xeon).", "r²SCAN and HSE06 levels of a strained layer in VASP, 2 runs (32 atoms): 1,725 to 2,438 s each on 16 vCPUs (AMD EPYC, Intel Xeon).", "r²SCAN levels of a strained layer, without and with spin–orbit coupling, in VASP, 2 runs (32 atoms): 636 to 653 s each on 16 vCPUs (AMD EPYC, Intel Xeon).", "r²SCAN relaxation of the superlattice in VASP, 2 runs (96 atoms): 2,383 to 2,656 s each on 60 vCPUs (AMD EPYC)."]}